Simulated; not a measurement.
{"formula": "RuGa2", "space_group": "Fddd", "property": "a calculation that gave no result", "of": "the cohesive energy, and the share of it that comes from correlation", "method": {"name": "AFQMC on cohesion, starting from the crystal as relaxed in r²SCAN", "program": "Our DFT code; VASP 6.6.1", "in_general": "Auxiliary-field quantum Monte Carlo (AFQMC), without a constraint, in a supercell of up to 168 electrons, carried to the infinite crystal by Hartree–Fock and the random-phase approximation (RPA). It leaves out vibrations and spin–orbit coupling. Our DFT code does the random walk, with harder atomic datasets than a ground state's, at their own cutoff. VASP gives Hartree–Fock and the RPA. Our own scripts choose the supercells, extrapolate in the basis and the k-mesh, and add the parts."}, "notes": ["Its times may leave out other runs that it had begun."], "structure": {"origin_choice": 2, "cell": {"a": 4.726, "b": 8.186, "c": 8.682}, "sites": [["Ru", "8a", 0.125, 0.125, 0.125], ["Ga", "16f", 0.125, 0.4556, 0.125]], "relaxed_in": "r²SCAN", "starting_structure": "a calculated one from the Materials Project"}, "notes_on_the_results": {"notes": ["Our DFT code calculated the energy by auxiliary-field quantum Monte Carlo (AFQMC) for the structure that r²SCAN relaxed, in a supercell of 6 atoms at one k-point, with a basis made from PBEsol's orbitals. VASP carried it to the infinite crystal by the random-phase approximation (RPA) on Hartree–Fock orbitals. There is no value, since the walk, which has no constraint, lost its mean phase in this supercell, so that its energy may be off by more than its error. Its energies give a cohesive energy of 4.73 ± 0.19 eV per atom, which is too unsure to count as a value. On the same structure, Hartree–Fock gives 0.90 eV per atom, and with the RPA's correlation on its orbitals it gives 3.97."]}, "run_times": {"this_calculation": ["Our DFT code, PBEsol ground state (6 atoms, 36 k-points): 4 s on 4 vCPUs (AMD EPYC).", "Our DFT code, free-projection AFQMC energy with its PBEsol orbitals, 2 runs (6 atoms, 1 k-point, 68 correlated electrons): 11 min (221 orbitals, statistical error of 2.1 meV per atom) and 42 min (408 orbitals, statistical error of 2.7 meV per atom) on 32 vCPUs (AMD EPYC)."]}}